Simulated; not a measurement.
{"formula": "Sc2CrGaC", "space_group": "P4/mmm", "property": "optical response and colour of a metal", "method": {"name": "r²SCAN", "program": "dft", "known_error": "In our tests on 21 metals, its reflectance near 633 nm missed the measured one by 4 percentage points in the median, but by 19 to 28 in copper, TiN and AuAl₂, and in an earlier test by 38 in VN."}, "notes": ["The spectrum is that of independent particles, without local fields or spin–orbit coupling. The free electrons' damping isn't calculated, but taken as 0.1 eV. The transitions between bands are smeared by 0.1 eV, and their lifetimes, which would smooth peaks and dips, are left out.", "A reflectance is a flat surface's at normal incidence, and the colour is that of its mirror reflection in daylight. They and ε are means over polarisations. The film is free-standing and has that mean ε, and the sunlight is AM1.5G. The sphere is far smaller than the wavelength, and a value for a range is a mean over photon energy.", "These are the figures of the magnetic order that is given, and can change much with that order. The plasma energy and colour can be far off if the moments are false.", "The lowest plasmon is taken as the first energy at which ε₁ rises through zero with an ε₂ under 2, or under 5 if that zero is sharp. The strongest peak of energy loss can lie far higher. Over 8 eV ε₁ often grazes zero, so the plasmon can be many eV wide, and another zero could have counted. Its energy hasn't been tested against measurement.", "The remaining notes are on the crystal's structure and ground state.", "r²SCAN puts the magnetic metals Cr, Fe and Co too low in energy beside many of their compounds, so one that has been made can seem unstable, most of all where that element is among its competing phases.", "r²SCAN can give a metal moments that are too large, or that the real one lacks, and can choose the wrong order."], "values": {"unscreened_plasma_energy_of_free_electrons_eV": 3.37, "least_unscreened_plasma_energy_over_polarisations_eV": 3.02, "polarisation_of_plasmon_and_onset": "across c", "lowest_plasmon_eV": 14.54, "interband_onset_eV": null, "reflectance_percent": {"450 nm": 49, "550 nm": 46, "633 nm": 44, "650 nm": 43}, "permittivity_at_633_nm": {"ε1": 11, "ε2": 16}, "interband_ε2": {"0.5 eV": 14, "0.75 eV": 15, "1 eV": 21, "1.25 eV": 14, "1.5 eV": 12, "2 eV": 16, "3 eV": 16, "5 eV": 8.2}, "colour_CIELAB": {"L*": 73, "a*": 1, "b*": -2, "C*": 2}, "sunlight_absorbed_by_an_opaque_piece_percent": 53, "daylight_through_a_10_nm_film_percent": 26, "width_of_hyperbolic_range_eV": 0.0, "absorption_of_a_small_sphere_in_water_um2_per_um3": {"400 to 700 nm": 12, "700 to 1350 nm": 6.7}, "mean_interband_ε2_from_800_to_2500_nm": 16}, "structure": {"cell": {"a": 4.458, "c": 4.021}, "sites": [["Sc", "2e", 0, 0.5, 0.5], ["Cr", "1a", 0, 0, 0], ["Ga", "1c", 0.5, 0.5, 0], ["C", "1b", 0, 0, 0.5]], "relaxed_in": "r²SCAN", "starting_structure": "a calculated one from the Alexandria database"}, "ground_state": {"method": "r²SCAN", "program": "dft", "energy_above_hull_meV_per_atom": 45, "magnetic_order": "antiferromagnetic"}, "notes_on_the_results": {"notes": ["The free electrons' plasma energy is 3.37 eV (3.5 across c and 3.0 along c). The plasmon is given for light polarised across c, where the crystal conducts best. That polarisation's ε₁ first rises through zero at 0.78 eV, but with an ε₂ of 15 that is too damped to count as a plasmon. The lowest zero that is sharp, or has little loss, is the plasmon at 14.54 eV.", "Up to 8 eV, the mean ε₂ of the transitions between bands has local peaks of 22 at 1.0 eV and 18 at 2.6 eV. For light polarised across c, the ε₂ of the transitions between bands is already over 1 at 0.3 eV, the lowest energy that is looked at, so no onset is given. A clear window, in which it stays under 1 just above the plasmon, is looked for only where the plasmon lies under 5 eV.", "At 633 nm, depending on the polarisation, it reflects 42% across c and 48% along c, a contrast of 7 points by the unrounded values.", "Between 0.5 and 5 eV, a small sphere of it in water absorbs with its most prominent peak at 1.37 eV, where its cross-section for each volume is 8.5 μm² per μm³ and ε is 0.94 + 9.9i for the polarisation that absorbs most. By 5 eV that cross-section has risen further, to 59. The sphere's plasmon needs ε₁ near −3.5 and a small ε₂.", "From 3.13 eV to 3.98 eV, ε₁ is negative for one polarisation and positive for another, and that is the widest of several such stretches. But to count as hyperbolic it has to be larger in size than ε₂ in both, and no such range is 0.05 eV wide. Within that stretch it comes nearest at 3.64 eV, where ε is −1.8 + 12i across c and 3.4 + 12i along c."]}, "run_times": {"this_property": ["r²SCAN single point with independent-particle optics (10 atoms, 512 k-points, 134 bands, k·p interpolation between the k-points, spin-polarised): 1.7 min on 4 vCPUs (Intel Xeon)."]}}